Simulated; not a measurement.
{"formula": "BaPdPtO6", "space_group": "P312", "property": "effective masses", "method": {"name": "r²SCAN without spin–orbit coupling or phonons, as the bare bands' conductivity masses, averaged over each edge's carriers at 300 K", "program": "The DFT code and BoltzTraP2 26.3.1", "known_error": "We have no test on magnets or on bands as narrow as its holes', whose masses depend strongly on the functional, and whose real carriers often hop as small polarons."}, "notes": ["A carrier's mass is the harmonic mean over directions.", "The distance to the next band is the least at one k-point, among the states within 0.1 eV of the edge.", "The moments are held in their order, which a real crystal may have lost at 300 K. Another order, even of nearly the same energy, can halve or double a heavy mass.", "Values are capped at 50 mₑ. A heavier mass is only rough, and the interpolation's noise can make it far too light.", "The remaining notes are on the crystal's structure and ground state.", "With spin–orbit coupling a gap in r²SCAN is usually too narrow, so it needn't be nearer the real one than the gap without.", "The magnetic orders were compared without spin–orbit coupling, which is strong on Pt, and can change which is lowest.", "r²SCAN can choose the wrong magnetic order, or give one to a crystal that really has none."], "caution": "Some of these results are doubtful; see the notes after them.", "structure": {"cell": {"a": 5.233, "c": 5.756}, "sites": [["Ba", "1a", 0, 0, 0], ["Pd", "1d", "1/3", "2/3", 0.5], ["Pt", "1f", "2/3", "1/3", 0.5], ["O", "6l", 0.3798, 0.0034, 0.6896]], "relaxed_in": "r²SCAN", "starting_structure": "a calculated one from the Alexandria database"}, "values": {"electron_mass_mₑ": 2.1, "electron_masses_by_direction_mₑ": {"in the ab plane": 1.4, "along c": "over 50"}, "electron_density_of_states_mass_mₑ": 4.2, "effective_density_of_conduction_states_at_300_K_per_cm3": 2.2e+20, "distance_to_the_next_conduction_band_of_its_spin_eV": 0.0, "hole_mass_mₑ": 7.6, "hole_masses_by_direction_mₑ": {"in the ab plane": 5.1, "along c": "over 50"}, "hole_density_of_states_mass_mₑ": 12, "effective_density_of_valence_states_at_300_K_per_cm3": 1e+21, "distance_to_the_next_valence_band_of_its_spin_eV": 0.01}, "ground_state": {"method": "r²SCAN", "program": "dft", "energy_above_hull_meV_per_atom": 85, "magnetic_order": "antiferromagnetic"}, "notes_on_the_results": {"notes": ["Spin–orbit coupling, which is left out, takes much of r²SCAN's gap, so the real masses may be far from these, and even several times lighter.", "Electrons: 1.42 mₑ in the ab plane and 420 along c, with a harmonic mean of 2.12. Their density-of-states mass, with all bands and valleys, is 4.23 mₑ. Two bands of one spin meet at the edge, to within 5 meV.", "Holes: 5.13 mₑ in the ab plane and 160 along c, with a harmonic mean of 7.57. Their density-of-states mass, with all bands and valleys, is 11.7 mₑ. At the edge's own wavevector, the next band of its spin lies 0.09 eV lower. Among the states within 0.1 eV of the edge, that vertical distance falls to about 0.01 eV.", "The gap of these bands, 0.26 eV, is well under HSE06's, 0.96, but HSE06 can overstate the gaps of such compounds, so either may be the nearer.", "The real crystal may be a metal, without these band edges.", "The magnetic cell is twice as large as the crystal's primitive cell. That folds the bands, so the next band can be the same one, brought from another wavevector.", "The remaining notes are on the crystal's structure and ground state.", "Without a U, the gap in r²SCAN of a compound with moments on an open d shell can be several times too narrow."]}, "run_times": {"this_property": ["r²SCAN single point with band energies, 6 runs (18 atoms, 196 k-points, spin-polarised): from 14 s (bands at 9 k-points) to 99 s (bands at 320 k-points) on 16 vCPUs (AMD EPYC), summing to 4.3 min.", "BoltzTraP2, band interpolation and Boltzmann transport (18 atoms, 14 bands, 162 irreducible k-points): 8 s on 4 vCPUs (AMD EPYC).", "Together these used 69 vCPU-minutes."]}}